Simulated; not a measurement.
{"film": "amorphous Ga–Zn oxide (Ga:Zn = 1:2)", "defect": "an oxygen vacancy", "method": "Plane-wave PAW DFT in VASP 6.6.1, with the potentials In_d, Ga_d_GW, Zn, O and H, at 450 eV, in a periodic amorphous cell of about 72 metal atoms, made self-consistent at the one k-point (¼, ¼, ¼). Each run begins with a rough one in PBEsol, which in a charged cell gives a BRMIX warning, as it starts from neutral atoms. Every run is a single point at a structure that r²SCAN relaxed in our DFT code, in a cell that a learned potential had quenched. A defect's structure is a minimum from a search about one site. It needn't be the lowest there, nor its charge the stable one. The cell has one defect for about 100 O, and a uniform background cancels any charge. Its O are matched to the perfect film's by the least movement, which also names any vacant site, and a distance from the defect is from the nearest of that site and its H. r²SCAN and LAK are meta-GGAs, and HSE06 is a screened hybrid. A hyperfine coupling, as ESR or ENDOR sees it, is between the cell's one unpaired electron and a nucleus, with the atoms at rest, scalar relativity and no spin–orbit coupling. It has an isotropic (Fermi contact) part and a dipolar one, and its principal values include both. The core's polarisation is included for O, and left out for the metals. The nuclear g-factors are 5.586 for ¹H, −0.758 for ¹⁷O, 1.231 for ¹¹⁵In, 1.344 for ⁶⁹Ga and 0.350 for ⁶⁷Zn, from PySCF's table. An atom's spin is that within its own sphere, so the atoms' spins add up to less than one, and H's small sphere holds only about 37% of a neutral H atom's. The spread is the share of the atoms over which the spin lies, by the participation ratio of their spins' sizes. The pattern's standard deviation is that in field of all the ESR lines together, resolved splittings included, from the couplings of all the cell's In, Ga and H, taken as those isotopes, over all directions, at a g of 2 and in a much greater field. It isn't one line's width, and where one nucleus gives most of it, ESR may see separate lines. In, Ga and Zn count as bonded to O within 2.65, 2.35 and 2.5 Å, and to H within 2.45, 2.2 and 2.25, and H to O within 1.3.", "film's_making": "The film is modelled by 7 cubic, periodic and stoichiometric cells of 156 atoms, with no surface and no hydrogen of their own. A learned potential cooled each from a melt, at 30 K/ps from 1,900 to 700 K, at no pressure. Most compositions were cooled more slowly, but those like this one then tend to crystallise. 1 more of this film's cells was dropped for beginning to crystallise. r²SCAN relaxed the cells to zero pressure, though a cube keeps a shear stress of about 1 GPa, and aged them: it put a vacancy (neutral, and +2) or a proton at each O, or a hydride beside each metal atom, relaxed, undid that and relaxed again, and kept any form that was over 0.04 eV lower with no O–O or metal–metal bond. A wider search can still find lower ones. A sputtered or ALD film isn't made so, and its structure may differ.", "known_errors": "Such a form is almost never the stable one, and many sites have none. Of about 2,100, 99% lay over the mean of the two neighbouring charges in HSE06, and a neutral H atom by 1.7 to 3.2 eV. In eight small radicals in r²SCAN, each element's largest principal values were on average within 3% of those of PySCF with all electrons. In another, whose spin lies in a p orbital of O, r²SCAN's isotropic part there was 50% too large, and HSE06's 4%. At a Zn with spin in its d shell, the core's term that is left out can exceed the isotropic coupling. In six defects' cells in r²SCAN, four k-points moved the largest isotropic coupling by at most 3%, though in three the gap closed, so a larger cell, which wasn't tried, might not hold the electron so. LAK's and HSE06's values are at r²SCAN's structure, and would differ at their own. No second code has repeated a film.", "lab_check": "Against the largest principal values at ten nuclei, of interstitial Zn in ZnSe, H in CaF₂, muonium in MgO and the radicals ZnH, GaO and InO, HSE06's median miss was 5%, with eight within 30%, which passes our bars of 15% and three quarters. r²SCAN's was 5%, and LAK's 6%. But the only Ga and In among them, in GaO and InO, were 46 and 68% too small in HSE06, 30 and 44% in r²SCAN, and 10 and 12% in LAK. We found no measured coupling of a vacancy, or in a film.", "series": "Hyperfine couplings: oxygen vacancies in amorphous Ga–Zn oxide (Ga:Zn = 1:2)", "cell": {"name": "cell 5, site 116", "atoms_with_no_defect": "Ga24 Zn48 O84", "side_Å": 12.67, "film's_density_g/cm³": 5.14}, "charge": "+1", "metals_about_the_vacant_site_in_the_perfect_film": "Ga2Zn", "atoms_within_4_Å_of_the_defect_or_described_below,_by_their_numbers_in_this_cell,_xyz_in_Å": "the vacant site: 0.00 0.00 0.00; Zn 46: 1.80 0.11 0.33; Ga 13: -0.66 -0.12 1.78; Ga 1: -0.06 0.52 -2.27; O 122: 1.55 1.11 -1.46; O 76: 1.13 -0.50 2.08; O 132: -1.88 0.33 -1.98; Zn 35: -2.39 -1.19 -0.94; O 142: 0.70 -1.16 -2.58; O 148: 0.49 3.00 -0.14; O 139: -0.13 1.91 2.55; O 96: -1.57 -1.82 2.13; O 130: -2.32 0.60 2.25; O 84: -1.48 -2.86 -0.86; Ga 20: 1.16 2.78 1.57; O 151: 3.25 -0.82 -0.54; Zn 52: -0.74 -3.17 1.02; O 114: 2.64 1.64 1.44; Zn 33: 0.07 -2.97 -2.03; Zn 48: 2.68 -1.40 -2.34; Ga 6: 1.99 2.96 -1.40; O 116: 1.06 -3.36 1.68; O 87: -3.75 -1.09 0.33; Zn 47: 1.32 -2.12 3.17", "about_this_form": ["In r²SCAN this form's highest filled level lies over the conduction edge or within 0.6 eV of it, so in a larger cell the band may take its electrons."], "electrons": "one more than O²⁻, OH⁻, H⁻ and H₂ need", "spin's_spread": {"r²SCAN": 0.056, "LAK": 0.053, "HSE06": 0.044}, "atom_with_the_most_spin_in_its_sphere": {"r²SCAN": "Ga 13", "LAK": "Ga 13", "HSE06": "Ga 13"}, "nuclei,_which_are_any_H_and_the_atoms_with_the_most_spin_or_contact_density": [{"nucleus": "⁶⁹Ga of atom 13", "neighbours": "O at 1.86, 1.87, 1.96 and 2.23 Å; nearest metal Zn at 2.87 Å", "from_the_defect_Å": 1.9, "in_the_perfect_film": "O at 1.84, 1.88, 1.90, 2.00 and 2.14 Å; nearest metal Zn at 2.73 Å", "moved_from_there_Å": 0.11, "spin_in_s,_p_and_d": {"r²SCAN": "0.073 0.070 0.015", "LAK": "0.075 0.070 0.014", "HSE06": "0.079 0.075 0.017"}, "isotropic_coupling_MHz": {"r²SCAN": 1427, "LAK": 1471, "HSE06": 1514}, "principal_values_MHz": {"r²SCAN": [1377, 1382, 1523], "LAK": [1417, 1420, 1577], "HSE06": [1460, 1464, 1617]}}, {"nucleus": "¹⁷O of atom 76", "neighbours_(and_how_many_O_each_metal_has)": "Ga at 1.86 Å (4 O), Zn at 1.96 Å (4 O), Zn at 1.97 Å (4 O), Zn at 2.49 Å (5 O)", "from_the_defect_Å": 2.42, "in_the_perfect_film": "Ga at 1.90 Å (5 O), Zn at 1.92 Å (4 O), Zn at 2.02 Å (4 O), Zn at 2.30 Å (5 O)", "moved_from_there_Å": 0.49, "spin_in_s,_p_and_d": {"r²SCAN": "0.011 0.081 0.000", "LAK": "0.011 0.086 0.000", "HSE06": "0.012 0.084 0.000"}, "isotropic_coupling_MHz": {"r²SCAN": -97, "LAK": -100, "HSE06": -103}, "principal_values_MHz": {"r²SCAN": [-81, -81, -130], "LAK": [-84, -84, -132], "HSE06": [-86, -86, -138]}}, {"nucleus": "¹⁷O of atom 130", "neighbours_(and_how_many_O_each_metal_has)": "Ga at 1.87 Å (4 O), Ga at 1.95 Å (6 O), Zn at 2.06 Å (4 O), Zn at 2.08 Å (4 O)", "from_the_defect_Å": 3.28, "in_the_perfect_film": "Ga at 1.84 Å (5 O), Ga at 1.93 Å (6 O), Zn at 2.05 Å (4 O), Zn at 2.11 Å (4 O)", "moved_from_there_Å": 0.09, "spin_in_s,_p_and_d": {"r²SCAN": "0.004 0.031 0.000", "LAK": "0.004 0.034 0.000", "HSE06": "0.005 0.031 0.000"}, "isotropic_coupling_MHz": {"r²SCAN": -38.6, "LAK": -39.5, "HSE06": -39.8}, "principal_values_MHz": {"r²SCAN": [-32.0, -32.2, -51.6], "LAK": [-32.7, -32.9, -53.1], "HSE06": [-33.0, -33.1, -53.3]}}, {"nucleus": "⁶⁷Zn of atom 46", "neighbours": "O at 1.93, 1.97, 2.07 and 2.07 Å; nearest metal Ga at 2.87 Å", "from_the_defect_Å": 1.84, "in_the_perfect_film": "O at 1.90, 1.96, 2.02 and 2.07 Å; nearest metal Ga at 2.73 Å", "moved_from_there_Å": 0.43, "spin_in_s,_p_and_d": {"r²SCAN": "0.008 0.006 0.008", "LAK": "0.007 0.005 0.009", "HSE06": "0.009 0.007 0.007"}, "isotropic_coupling_MHz": {"r²SCAN": 37.1, "LAK": 29.9, "HSE06": 39.5}, "principal_values_MHz": {"r²SCAN": [34.0, 36.6, 40.7], "LAK": [26.7, 29.1, 34.0], "HSE06": [36.3, 38.7, 43.4]}}, {"nucleus": "⁶⁷Zn of atom 47", "neighbours": "O at 1.96, 1.96, 2.02 and 2.06 Å; nearest metal Zn at 2.79 Å", "from_the_defect_Å": 4.03, "in_the_perfect_film": "O at 1.92, 1.96, 2.01 and 2.09 Å; nearest metal Zn at 2.75 Å", "moved_from_there_Å": 0.13, "spin_in_s,_p_and_d": {"r²SCAN": "0.005 0.002 0.003", "LAK": "0.004 0.002 0.003", "HSE06": "0.005 0.002 0.002"}, "isotropic_coupling_MHz": {"r²SCAN": 21.5, "LAK": 19.2, "HSE06": 19.8}, "principal_values_MHz": {"r²SCAN": [20.2, 21.2, 22.9], "LAK": [17.9, 18.9, 20.7], "HSE06": [18.7, 19.5, 21.3]}}, {"nucleus": "⁶⁹Ga of atom 1", "neighbours": "O at 1.86, 1.86, 1.87 and 1.89 Å; nearest metal Zn at 3.01 Å", "from_the_defect_Å": 2.33, "in_the_perfect_film": "O at 1.86, 1.86, 1.91 and 1.92 Å; nearest metal Zn at 3.03 Å", "moved_from_there_Å": 0.54, "spin_in_s,_p_and_d": {"r²SCAN": "0.004 0.001 0.001", "LAK": "0.003 -0.001 0.001", "HSE06": "0.003 0.001 0.001"}, "isotropic_coupling_MHz": {"r²SCAN": 72.9, "LAK": 56.5, "HSE06": 55.3}, "principal_values_MHz": {"r²SCAN": [71.1, 71.6, 75.8], "LAK": [54.9, 55.4, 59.1], "HSE06": [53.2, 53.8, 58.8]}}], "ESR_pattern's_standard_deviation_mT": {"whole": {"r²SCAN": 57.2, "LAK": 58.9, "HSE06": 60.6}, "without_the_nucleus_that_adds_most": {"r²SCAN": 4.2, "LAK": 3.3, "HSE06": 3.2}}, "run_times": ["r²SCAN single point with spin, and hyperfine couplings, in VASP (155 atoms): 1,014 s on 16 vCPUs (Intel Xeon).", "LAK single point with spin, and hyperfine couplings, in VASP (155 atoms): 2,031 s on 16 vCPUs (AMD EPYC).", "HSE06 single point with spin, and hyperfine couplings, in VASP (155 atoms): 2,967 s on 32 vCPUs (AMD EPYC)."]}